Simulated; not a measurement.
{"formula": "Co2Pt7", "space_group": "Fmmm", "property": "relaxed structure and formation energy", "method": {"name": "r²SCAN", "program": "our DFT code", "known_error": "On magnetic metals in our tests, it missed measured formation enthalpies by 0.08 eV per atom and volumes by 2% on average. Its competing phases and elements may have used any of our builds. Put on one zero, their energies agreed within 0.13 meV per atom in nine of ten, but about one magnetic run in fifty ended in another state."}, "notes": ["A learned potential took the relaxation's first steps, and DFT finished it. No distortion of lower symmetry was looked for, except any that an order of spins or orbitals brings, so the crystal may be unstable against one.", "In our tests the cohesive energies of 22 transition metals missed by 0.4 eV per atom on average, and a compound carries its elements' errors in proportion.", "The states at the Fermi level are averaged over about 0.1 eV.", "A label such as Pt1 counts that element's sites, in the structure's order.", "The formation energy is relative to ferromagnetic fcc Co (lower in r²SCAN than its usual form) and fcc Pt.", "Our list of phases has no other structure of this formula, so none was compared.", "r²SCAN puts the magnetic metals Cr, Fe and Co too low in energy beside many of their compounds, so one that has been made can seem unstable, most of all where that element is among its competing phases. In our tests, the formation energies of CoSb, Co₂P, Zr₂Co, HfCo₂, FeGe, FeSi and Cr₃Si lay about 0.1 to 0.2 eV per atom above measured ones, but those of Pt's alloys with Cr or Fe (CrPt₃, FePt, FePt₃ and Fe₃Pt) lay about as far below.", "r²SCAN can give a metal moments that are too large, or that the real one lacks, and can choose the wrong order."], "structure": {"cell": {"a": 3.855, "b": 11.635, "c": 11.658}, "sites": [["Co", "8h", 0, 0.3316, 0], ["Pt", "4a", 0, 0, 0], ["Pt", "8i", 0, 0, 0.3358], ["Pt", "16m", 0, 0.1696, 0.159]], "relaxed_in": "r²SCAN", "before_relaxation": {"source": "a guess, made by putting other elements into another crystal's structure, and relaxing or resizing it with learned potentials", "space_group": "Fmmm", "cell": {"a": 3.861, "b": 11.626, "c": 11.64}, "sites": [["Co", "8h", 0, 0.3295, 0], ["Pt", "4a", 0, 0, 0], ["Pt", "8i", 0, 0, 0.336], ["Pt", "16m", 0, 0.1693, 0.1593]]}}, "values": {"formation_energy_eV_per_atom": -0.122, "energy_above_hull_meV_per_atom": 1, "cohesive_energy_eV_per_atom": 5.59, "band_gap_eV": 0.0, "states_at_fermi_level_per_eV_per_atom": 0.8, "unenhanced_sommerfeld_coefficient_mJ_per_K2_per_mol_of_atoms": 1.88, "density_g_per_cm3": 18.84, "volume_Å3_per_atom": 14.53, "magnetic_order": "ferromagnetic", "kind_of_order_is_decided_in_this_method": true, "net_moment_μB_per_formula_unit": 6.48, "formation_energy_with_spin_orbit_eV_per_atom": -0.106, "band_gap_with_spin_orbit_eV": 0.0, "states_at_fermi_level_with_spin_orbit_per_eV_per_atom": null, "dimensions_of_bonding": 3, "is_polar": false, "nearest_neighbours_Å": {"Co–Pt": 2.64, "Pt–Pt": 2.69}, "neighbours": {"Co": "10 Pt at 2.64 to 2.75 Å and 2 Co at 2.71 Å [cuboctahedron]", "Pt1": "8 Pt (4 at 2.71 and 4 at 2.72 Å) and 4 Co at 2.75 Å [cuboctahedron]", "Pt2": "10 Pt at 2.72 to 2.85 Å and 2 Co at 2.74 Å [cuboctahedron]", "Pt3": "3 Co (1 at 2.64 and 2 at 2.67 Å) and 9 Pt at 2.69 to 2.87 Å [cuboctahedron]"}, "lowest_mixture_of_other_formulas": [{"formula": "CoPt3", "space_group": "Pm-3m", "share_of_atoms": 0.8, "formation_energy_eV_per_atom": -0.134, "structure_is_from": "the Materials Project"}, {"formula": "CoPt8", "space_group": "I4/mmm", "share_of_atoms": 0.2, "formation_energy_eV_per_atom": -0.078, "structure_is_from": "OQMD"}], "energy_above_that_mixture_meV_per_atom": 1}, "notes_on_the_results": {"notes": ["The values with spin–orbit coupling rest on a further run, with no atom moved and the spins started along c. All the others leave it out. In our tests on six compounds, our DFT code and VASP differed by 0.01 eV per atom on average in the coupling's effect on the formation energy. Its states at the Fermi level have no value with spin–orbit coupling, since the further runs, on their own k-points, don't agree well enough with the ground state.", "The hull is built from a list of measured and predicted phases of these elements, in the same method. Most of those were relaxed by a learned potential and then loosely by DFT, which in a few left the potential's cell as it was. Where a further search of such a phase's structure and magnetic order ended lower and lowers the hull, that result counts.", "The relaxed crystal is itself among the listed phases, one built by analogy with a form of Co₂NiPt₆."]}, "run_times": {"relaxation_and_ground_state": ["The learned potential PET-OMat, first guess at the structure, which DFT may not use (9 atoms): 9 s on 4 vCPUs (AMD EPYC).", "Our DFT code, r²SCAN single point, 6 runs (9 atoms): from 12 s (81 k-points, spin-polarised) to 44 s (375 k-points, spin-polarised, light settings) on 4 vCPUs (AMD EPYC), summing to 2.4 min.", "Our DFT code, r²SCAN single point, 10 runs (spin-polarised): from 12 s (18 atoms, 160 k-points, light settings) to 2.5 min (36 atoms, 324 k-points) on 16 vCPUs (AMD EPYC), summing to 6.8 min.", "Our DFT code, r²SCAN relaxation, 4 runs (spin-polarised): from 21 s (9 atoms, 648 k-points, 4 steps) to 3.3 min (36 atoms, 324 k-points, 5 steps) on 16 vCPUs (AMD EPYC), summing to 4.7 min.", "Our DFT code, r²SCAN single point (9 atoms, 375 k-points, spin-polarised, light settings): 57 s on 4 vCPUs (AMD EPYC).", "Our DFT code, r²SCAN single point, 3 runs (18 atoms, spin-polarised): from 33 s (160 k-points, light settings) to 75 s (648 k-points) on 16 vCPUs (AMD EPYC), summing to 2.6 min.", "Our DFT code, r²SCAN relaxation (18 atoms, 180 k-points, spin-polarised, 5 steps): 2.3 min on 16 vCPUs (AMD EPYC).", "Our DFT code, r²SCAN single point with band energies (9 atoms, 1,296 k-points, bands at 259 k-points, spin-polarised): 37 s on 16 vCPUs (AMD EPYC).", "Our DFT code, r²SCAN single point with density of states (9 atoms, 192 k-points, 1,536-point k-mesh for the density of states, spin-polarised): 16 s on 16 vCPUs (AMD EPYC).", "Our DFT code, r²SCAN+SOC single point with density of states (9 atoms, 192 k-points, 1,536-point k-mesh for the density of states): 3.1 min on 16 vCPUs (AMD EPYC).", "Together these used 5.6 vCPU-hours."]}}